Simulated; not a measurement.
{"formula": "CsCl", "space_group": "Fm-3m", "property": "band gap under pressure", "method": {"name": "r²SCAN+rVV10, from cells of slightly less and more volume with the shape and atoms relaxed, at 0 K", "program": "dft", "known_error": "In our tests of r²SCAN on nine mostly stiff crystals without moments, the gap's dE/d ln V was on average 1.0 eV from the measured one and its dE/dP 7 meV per GPa, though a soft crystal's error per GPa can be many times that."}, "notes": ["The remaining notes are on the crystal's structure and ground state.", "A real form can lie above another if it is made at high pressure or temperature. DFT can also misrank two forms, as r²SCAN puts rutile above anatase, and hcp Co above bcc.", "The gap of a halide in r²SCAN+rVV10 is typically 25 to 35% too narrow, by our tests."], "values": {"gap_slope_with_pressure_meV_per_GPa": 137, "gap_slope_with_log_volume_eV": -2.22, "least_direct_gap_slope_with_log_volume_eV": -3.26, "hydrostatic_bulk_modulus_GPa": 16.2}, "measured": ["Measured on CsCl (Pm-3m): bulk modulus 18.1 GPa (single crystal, 298 K, from single-crystal elastic constants).", "Measured on CsCl (CsCl type, Pm-3m): bulk modulus 18.2 GPa (300 K, adiabatic).", "Measured on CsCl (Pm-3m): bulk modulus 17.1 GPa (piston volume)."], "structure": {"cell": {"a": 6.923}, "sites": [["Cs", "4a", 0, 0, 0], ["Cl", "4b", 0.5, 0.5, 0.5]], "relaxed_in": "r²SCAN+rVV10", "starting_structure": "a calculated one from the Materials Project"}, "ground_state": {"method": "r²SCAN+rVV10", "program": "dft", "energy_above_hull_meV_per_atom": 39, "band_gap_eV": 5.43, "magnetic_order": "none"}, "notes_on_the_results": {"notes": ["With 2% less and more volume (steps of 0.02 in ln V), and the shape and atoms relaxed, the pressure changes by +0.34 and −0.31 GPa, which is a bulk modulus of 16.2 GPa.", "The r²SCAN+rVV10 gap changes by +44 meV when squeezed and by −45 meV when stretched, so dE/d ln V is −2.22 eV and dE/dP is 136.8 meV per GPa.", "The least direct gap changes by +66 meV when squeezed and by −65 meV when stretched, so its dE/d ln V is −3.26 eV and its dE/dP is 201.5 meV per GPa.", "The remaining notes are on the crystal's structure and ground state.", "The crystal lies 39 meV per atom above another structure of this formula, a measured one (COD 9008789) in space group Pm-3m."]}, "run_times": {"this_property": ["r²SCAN+rVV10 relaxation in a fixed cell, 3 runs (2 atoms, 8×8×8 k-mesh, 1 step): 10 to 12 s each on 4 vCPUs (Intel Xeon), summing to 34 s.", "r²SCAN+rVV10 single point with band energies, 3 runs (2 atoms, 5×5×5 k-mesh, bands at 20 k-points): 7 to 8 s each on 4 vCPUs (Intel Xeon), summing to 22 s.", "Together these used 3.7 vCPU-minutes."]}}